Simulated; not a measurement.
{"formula": "CsDySnBr6", "space_group": "P312", "property": "effective masses", "method": {"name": "r²SCAN+rVV10 without spin–orbit coupling or phonons, as the bare bands' conductivity masses, averaged over each edge's carriers at 300 K", "program": "Our DFT code and BoltzTraP2 26.3.1"}, "notes": ["A carrier's mass is the harmonic mean over directions.", "The distance to the next band is the least at one k-point, among the states within 0.1 eV of the edge.", "Spin–orbit coupling on its heavy atoms can change the masses markedly.", "Real 4f levels, which are left out, can lie within the gap, and then take the place of a band edge.", "Coordinates of k are in the reciprocal axes of the conventional cell.", "The remaining notes are on the crystal's structure and ground state.", "Dy is calculated as trivalent, with its 4f electrons held in the core, so their moment and levels are left out. Its PAW file is pslibrary's, regenerated with an added f projector that was set by agreement with VASP.", "The gap in r²SCAN+rVV10 is usually too narrow, but the 4f levels that are left out, above all Pr's and Tb's, can really lie inside a wide gap, and make the real one narrower still.", "With spin–orbit coupling a gap in r²SCAN+rVV10 is usually too narrow, so it needn't be nearer the real one than the gap without.", "The ground state's values with spin–orbit coupling are our DFT code's without it, plus the changes that VASP finds in r²SCAN, since our DFT code can't add it with our PAW files that hold 4f electrons in the core."], "caution": "Some of these results are doubtful; see the notes after them.", "values": {"electron_mass_mₑ": 1.5, "electron_masses_by_direction_mₑ": {"in the ab plane": 1.3, "along c": 2.1}, "electron_density_of_states_mass_mₑ": 2.0, "effective_density_of_conduction_states_at_300_K_per_cm3": 7.2e+19, "conduction_bottom_at": "near k = (0.67, −0.33, 0.27)", "distance_to_the_next_conduction_band_eV": 0.21, "hole_mass_mₑ": 5.4, "hole_masses_by_direction_mₑ": {"in the ab plane": 4.3, "along c": 12}, "hole_density_of_states_mass_mₑ": 6.1, "effective_density_of_valence_states_at_300_K_per_cm3": 3.8e+20, "valence_top_at": "near k = (0.67, −0.33, 0.27)", "distance_to_the_next_valence_band_eV": 1.2}, "structure": {"cell": {"a": 7.553, "c": 7.444}, "sites": [["Cs", "1a", 0, 0, 0], ["Dy", "1d", "1/3", "2/3", 0.5], ["Sn", "1f", "2/3", "1/3", 0.5], ["Br", "6l", 0.0171, 0.3903, 0.2778]], "relaxed_in": "r²SCAN+rVV10", "starting_structure": "a calculated one from the Alexandria database"}, "ground_state": {"method": "r²SCAN+rVV10", "program": "our DFT code", "energy_above_hull_meV_per_atom": 51, "magnetic_order_without_4f_moments": "none"}, "notes_on_the_results": {"notes": ["The remaining notes are on the crystal's structure and ground state.", "The ground state's band edges weren't searched for again with spin–orbit coupling, so its gap with that may be too wide."], "on_the_method": {"known_error": "We have no test on bands as narrow as its holes', whose masses depend strongly on the functional, and whose real carriers often hop as small polarons."}}, "run_times": {"this_property": ["Our DFT code, r²SCAN+rVV10 single point with band energies, 2 runs (9 atoms, 3×3×3 k-mesh): 11 s (bands at 2 k-points) and 19 s (bands at 24 k-points) on 4 vCPUs (Intel Xeon).", "Our DFT code, r²SCAN+rVV10 single point with band energies, 4 runs (9 atoms, 3×3×3 k-mesh): from 12 s (bands at 142 k-points) to 42 s (bands at 320 k-points) on 16 vCPUs (Intel Xeon), summing to 95 s.", "BoltzTraP2, band interpolation and Boltzmann transport (9 atoms, 5 bands, 264 irreducible k-points): 8 s on 4 vCPUs (AMD EPYC).", "Together these used 28 vCPU-minutes."]}}